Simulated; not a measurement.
{"formula": "La5Nb2O12", "space_group": "C2/m", "property": "a calculation that gave no result", "of": {"calculation": "a search for hops in a learned potential", "settings": {"ion": "O", "by": "interstitial"}}, "method": {"name": "a search for hops in a learned potential, for the crystal as relaxed in r²SCAN", "program": "UPET 0.3.1, and the DFT code"}, "notes": ["The remaining notes are on the crystal's structure and ground state.", "r²SCAN can choose the wrong magnetic order, or give one to a crystal that really has none."], "caution": "The crystal's structure or ground state is in some doubt; see the notes after the results.", "structure": {"cell": {"a": 12.962, "b": 6.118, "c": 7.857, "beta": 107.49}, "sites": [["La", "2a", 0, 0, 0], ["La", "4i", 0.3078, 0, 0.1408], ["La", "4i", 0.3085, 0, 0.6691], ["Nb", "4h", 0, 0.2334, 0.5], ["O", "4i", 0.0016, 0, 0.6853], ["O", "4i", 0.4989, 0, 0.6723], ["O", "8j", 0.1561, 0.2496, 0.0789], ["O", "8j", 0.1577, 0.261, 0.5776]], "relaxed_in": "r²SCAN", "starting_structure": "a calculated one from the Alexandria database"}, "ground_state": {"method": "r²SCAN", "program": "dft", "energy_above_hull_meV_per_atom": 13, "magnetic_order": "antiferromagnetic"}, "notes_on_the_results": {"notes": ["No barrier is given for interstitial O, since the search in the learned potential failed to reach the saddle of a hop that may decide the barrier. So DFT had no sound path to calculate. The search ran in the learned potential PET-OMat, in a supercell of 76 atoms that repeats every 10.0 Å, with the crystal's lattice held. The interstitial and its saddles were then relaxed again in a cell of 304 atoms (17.1 Å), whose energies are given. The potential has no notion of charge. In PET-OMat the perfect supercell is slightly unstable: relaxed from small random shifts, its atoms end up to 0.11 Å from their sites, and its energy falls by 4.9 meV per atom, or 0.37 eV in all. The hops are those of the distorted supercell, with one of each kind standing for the rest. The interstitial can rest in several forms. The lowest turned up only along one of the paths, and is a pair of O atoms 2.26 Å apart that share one O2 site. Form A, which is 0.49 eV higher, is at (0.39, 0.35, 0.21), with 1 Nb at 1.94 Å, 2 La at 2.45 to 2.50 Å and 4 O at 2.38 to 2.62 Å. Form B, which is 0.49 eV higher, is a pair of O atoms 2.40 Å apart that share one O1 site. Form C, which is 0.51 eV higher, is a pair of O atoms 2.39 Å apart that share one O1 site. Energies are counted from the interstitial's lowest form. The interstitial's lowest hops are one from form C to form C, in which 4 atoms move together, by 2.35, 2.35, 0.81 and 0.81 Å, with its saddle at 0.61 eV (0.40 in the smaller cell); one from form B to form C, in which 2 atoms move together, by 1.07 and 1.01 Å, at 0.62 eV; one from form B to form C, in which 4 atoms move, but not in step, by 2.58, 2.35, 0.81 and 0.76 Å, at 0.63 eV (0.45 in the smaller cell); one from form B to form B, in which 4 atoms move, but not in step, by 2.58, 2.58, 0.76 and 0.76 Å, at 0.67 eV (0.45 in the smaller cell); one from form A to form C, in which 3 atoms move, but not in step, by 2.59, 2.35 and 0.81 Å, at 0.67 eV (0.45 in the smaller cell). Of 40 candidate hops, 25 were followed to a saddle, and 4 of those proved to be several hops in a row. As the potential relaxes them, without DFT, the hops that it followed to a saddle cross the crystal along b at 0.63 eV, which is at best an upper limit. That figure doesn't count as a value. Halfway along, and roughly relaxed by the potential in the smaller cell, 3 hops whose saddles weren't reached lie at 0.02 eV (though its saddle is probably over 0.25), 0.36 eV and 0.39 eV. The search broke down there, so that is no result. Every barrier, place, length and energy here, but the perfect crystal's, comes from structures that the learned potential relaxed and DFT didn't. Fixed settings of the search for hops, unless a run says otherwise: BFGS relaxes the defect's forms to 0.015 eV/Å or for 150 steps, whichever comes first. Each hop is first relaxed halfway along, in up to 5 of the roomiest ways past the atoms in between. Only hops that may bear on a barrier, and a few more, get a band, by one of those ways. Another way gets one only if its middle lies below that band's top, so a lower way can be missed. A band starts with 5 to 9 images between its ends, and has springs of 1 eV/Å² and the improved tangent. FIRE moves it to 0.3 eV/Å or for 25 steps, and then, with its top image climbing and looser limits for the others, to 0.04 eV/Å or for 80 steps. A band that passes a resting place is split there. A top image that hasn't settled is then moved on its own, by BFGS. A hop is given up if its ends relax to other places, if over 0.12 eV/Å is left on its top image, or if an atom jumps over 2.2 Å between images. In a larger cell BFGS relaxes each form and saddle to 0.01 eV/Å or for 110 steps, with a saddle kept from moving along its unstable mode, or along its band if none is found. It counts as lost there if its fastest atom's distance to one of its 4 nearest neighbours changes by over 0.3 Å. Any band still running 120 minutes into the search is stopped, and so is any relaxation at 180 minutes. Fixed settings of the denser bands in PET-OMat: up to 12 hops that still have no saddle, and may decide the easiest path or the barrier that was asked for, get such bands from two starts, and keep the lower. Those have 7 to 35 images between their ends, whatever number the run has set, and springs of 5 eV/Å². FIRE moves them whole for up to 250 steps, and only then do their top images climb, by BFGS. They are given up 220 minutes into the search, and in this potential the search's other two limits on time are 180 minutes longer than usual. Within one search, any second potential only recalculates the energies, with no atom moved, and its figures aren't given here.", "The remaining notes are on the crystal's structure and ground state.", "Where a spin is spread over several atoms, as here, the gap in r²SCAN was typically about half of HSE06's in our tests."]}, "run_times": {"this_calculation": ["The learned potential PET-OMat, relaxations and nudged elastic bands for an interstitial's hops, then single points of the smaller cell in MACE-MPA-0 (77 atoms, at least 25 paths, minima and saddles relaxed again with 305 atoms): 77 min on 16 vCPUs (AMD EPYC)."]}}